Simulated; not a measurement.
{"formula": "MgTa2Ru5B2", "space_group": "P4/mbm", "property": "Bader charges", "method": {"name": "r²SCAN, with Bader's analysis of the density", "program": "our DFT code", "known_error": "In our tests on over 100 crystals, our DFT code's and VASP's mean charges of an element differed by 0.01 e in the median, and by about 0.3 e at most, in perchlorates, where our DFT code's match a calculation with all the electrons."}, "notes": ["Sites are numbered by element in the order of the structure's list, and are given only where an element's atoms differ by 0.05 e or more.", "A Bader charge is not an oxidation state: in a salt it's usually smaller, and in an alloy it also counts how the atoms share the space.", "Our own script averages the atoms' charges, and gives any maximum of the density on a bond between two like atoms of a non-metal or metalloid to those atoms.", "Electrons between the atoms, as in an electride, count as an atom's unless the density has a maximum there.", "The values leave out spin–orbit coupling."], "values": {"mean_charges_e": {"Mg": 1.57, "Ta": 1.46, "Ru": -0.8, "B": -0.25}, "charges_of_unlike_sites_e": {"Ru1": -0.51, "Ru2": -0.87}, "mean_basin_volumes_Å3": {"Mg": 4.7, "Ta": 13.1, "Ru": 16.8, "B": 7.1}}, "structure": {"cell": {"a": 9.237, "c": 3.033}, "sites": [["Mg", "2a", 0, 0, 0], ["Ta", "4g", 0.1775, 0.6775, 0], ["Ru", "2c", 0, 0.5, 0.5], ["Ru", "8j", 0.0717, 0.2178, 0.5], ["B", "4g", 0.3747, 0.8747, 0]], "relaxed_in": "r²SCAN", "starting_structure": "a calculated one from the Alexandria database"}, "ground_state": {"method": "r²SCAN", "program": "our DFT code", "energy_above_hull_meV_per_atom": 23, "magnetic_order": "none"}, "run_times": {"this_property": ["Our DFT code, r²SCAN single point with Bader charges (20 atoms, 352 k-points): 41 s on 16 vCPUs (Intel Xeon)."]}}